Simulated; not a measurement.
{"formula": "Li2NiCl5", "space_group": "Cmcm", "property": "Bader charges", "method": {"name": "r²SCAN+U+rVV10 (U = 2.4 eV on Ni), with Bader's analysis of the density", "program": "our DFT code", "known_error": "In our tests on over 100 crystals, our DFT code's and VASP's mean charges of an element differed by 0.01 e in the median, and by about 0.3 e at most, in perchlorates, where our DFT code's match a calculation with all the electrons."}, "notes": ["Sites are numbered by element in the order of the structure's list, and are given only where an element's atoms differ by 0.05 e or more.", "A Bader charge is not an oxidation state: in a salt it's usually smaller, and in an alloy it also counts how the atoms share the space.", "Our own script averages the atoms' charges, and gives any maximum of the density on a bond between two like atoms of a non-metal or metalloid to those atoms.", "The remaining notes are on the crystal's structure and ground state.", "In our tests on five chlorides and bromides, the gap in r²SCAN with a U was up to 1.5 eV too narrow.", "r²SCAN+U+rVV10 can choose the wrong magnetic order, or give one to a crystal that really has none."], "values": {"mean_charges_e": {"Li": 0.91, "Ni": 1.16, "Cl": -0.6}, "charges_of_unlike_sites_e": {"Cl1": -0.7, "Cl2": -0.51, "Cl3": -0.63}, "mean_basin_volumes_Å3": {"Li": 3.6, "Ni": 9.3, "Cl": 29.0}}, "structure": {"cell": {"a": 5.01, "b": 11.721, "c": 11.139}, "sites": [["Li", "8f", 0, 0.1688, 0.0718], ["Ni", "4c", 0, 0.8041, 0.25], ["Cl", "4c", 0, 0.289, 0.25], ["Cl", "8f", 0, 0.0589, 0.6136], ["Cl", "8f", 0, 0.3271, 0.5998]], "relaxed_in": "r²SCAN+U+rVV10 (U = 2.4 eV on Ni)", "starting_structure": "a calculated one from the Alexandria database"}, "ground_state": {"method": "r²SCAN+U+rVV10", "program": "our DFT code", "energy_above_hull_meV_per_atom": 124, "magnetic_order": "antiferromagnetic"}, "run_times": {"this_property": ["Our DFT code, r²SCAN+U+rVV10 single point with Bader charges (32 atoms, 72 k-points, spin-polarised): 34 s on 16 vCPUs (AMD EPYC)."]}}